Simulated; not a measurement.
{"formula": "La6MnSn2S14", "space_group": "P3", "property": "surface energy and band edges", "of": {"face": "(1 0 -1 0)", "terminations": ["S, with S at 0.57 Å, La at 1.16 Å, SnS at 1.37 Å, S at 2.16 Å, La at 2.34 Å and S at 3.01 Å beneath it as cut", "S, with S at 0.53 Å, La at 1.13 Å, SnS at 1.35 Å, S at 2.15 Å, La at 2.35 Å and S at 2.97 Å beneath it as cut"]}, "method": {"name": "r²SCAN on a slab, with HSE06 for the band edges that are marked so", "program": "dft", "known_error": "Magnets with a gap are untested, and on ten faces of other crystals ionisation energies were on average 0.8 eV too low in r²SCAN and 0.4 eV off in HSE06, and up to 1.7 and 1.1 too low."}, "notes": ["The slab was started in the crystal's magnetic order, and no other was tried at the face.", "The band edges are the crystal's own, and leave out the face's states in the gap, which either side may hold.", "The moments are sizes, for each element's outermost atoms, however deep those lie. Each is within a sphere whose radius is about 0.4 of its atom's shortest bond, so a change in that bond at the face changes the value by that alone.", "The cut breaks 12.8 La–S (2.96 to 3.12 Å) bonds per nm², for the two new faces together.", "The slab's two sides differ, so its energy and stress are their means, and any pair of numbers is in the order of the terminations.", "The slab's atoms weren't shaken in DFT, so any distortion that orders the orbitals at the face may have been missed. In our tests with a U on six faces whose ions have a choice of orbitals, shaking lowered two surface energies, by 12 and 23%.", "The slab is bare and stoichiometric. A learned potential (PET-OMat) chose its cut and starting positions, from which r²SCAN relaxed it, with its middle held. A reconstruction may have been missed.", "The values leave out spin–orbit coupling.", "The remaining notes are on the crystal's structure and ground state.", "r²SCAN can choose the wrong magnetic order, or give one to a crystal that really has none."], "caution": "The crystal's structure or ground state is in some doubt; see the notes after the results.", "values": {"mean_surface_energy_J_per_m2": 0.6, "ionisation_energy_eV": [5.46, 5.59], "electron_affinity_eV": [3.63, 3.76], "ionisation_energy_hse06_eV": [6.03, 6.16], "electron_affinity_hse06_eV": [3.33, 3.46], "filled_surface_states_above_valence_top_eV": 0.21, "mean_tensile_surface_stress_averaged_over_directions_N_per_m": 1.3, "outer_atoms_move_out_from_slab_middle_A": [{"S": -0.14}, {"S": -0.04}], "moment_within_spheres_of_topmost_atoms_μB": [{"Mn": 4.31}, {"Mn": 4.25}], "their_moment_within_spheres_in_the_crystal_μB": [{"Mn": 4.34}, {"Mn": 4.34}]}, "structure": {"cell": {"a": 10.364, "c": 6.05}, "sites": [["La", "3d", 0.1338, 0.3559, 0], ["La", "3d", 0.3573, 0.2248, 0.4958], ["Mn", "1a", 0, 0, 0.7218], ["Sn", "1b", "1/3", "2/3", 0.578], ["Sn", "1c", "2/3", "1/3", 0.0703], ["S", "1b", "1/3", "2/3", 0.189], ["S", "1c", "2/3", "1/3", 0.6821], ["S", "3d", 0.0921, 0.2451, 0.4837], ["S", "3d", 0.092, 0.5755, 0.7423], ["S", "3d", 0.2443, 0.15, 0.9537], ["S", "3d", 0.5145, 0.0924, 0.236]], "relaxed_in": "r²SCAN", "starting_structure": "a guess, made by putting other elements into another crystal's structure, and relaxing or resizing it with learned potentials", "slab": {"atoms": 69, "thickness_A": 26.9, "surface_cell": {"a": 6.05, "b": 10.36, "gamma": 90.0}}}, "ground_state": {"method": "r²SCAN", "program": "dft", "energy_above_hull_meV_per_atom": 0, "magnetic_order": "ferromagnetic", "kind_of_order_is_decided_in_this_method": false}, "notes_on_the_results": {"notes": ["The remaining notes are on the crystal's structure and ground state.", "The magnetic order is undecided, since the lowest states are too close to rank with confidence.", "The gap depends on the order: in r²SCAN and on the same k-points, another state, with opposed spins and no net moment, has a gap that is 0.14 eV wider.", "Without a U, the gap in r²SCAN of a compound with moments on an open d shell can be several times too narrow."]}, "run_times": {"this_property": ["The learned potential PET-OMat, first guess at the structure, which DFT may not use (23 atoms): 7 s on 4 vCPUs (AMD EPYC).", "The learned potential PET-OMat, screening and relaxations of candidate slabs, 5 runs: from 65 s (at most 96 atoms, 1 face) to 4.1 min (at most 96 atoms, 12 faces) on 16 vCPUs, summing to 11 min.", "r²SCAN single point, 20 runs (spin-polarised): from 23 s (23 atoms, 54 k-points) to 7.2 min (138 atoms, 4 k-points, cell with vacuum) on 16 vCPUs (AMD EPYC), summing to 50 min.", "r²SCAN single point, 4 runs (23 atoms, spin-polarised): from 26 s (16 k-points) to 61 s (24 k-points) on 4 vCPUs (AMD EPYC), summing to 3.1 min.", "r²SCAN single point, 8 runs (spin-polarised): from 4.7 min (46 atoms, 240 k-points) to 33 min (138 atoms, 30 k-points, cell with vacuum) on 32 vCPUs, summing to 1.9 h.", "r²SCAN relaxation in a fixed cell, 6 runs (spin-polarised, cell with vacuum): from 65 s (46 atoms, 6 k-points, 6 steps) to 4.9 min (92 atoms, 2 k-points, 11 steps) on 16 vCPUs (AMD EPYC), summing to 17 min.", "r²SCAN relaxation in a fixed cell (92 atoms, 12 k-points, spin-polarised, cell with vacuum, 6 steps): 7.0 min on 32 vCPUs (AMD EPYC).", "r²SCAN single point with band energies (69 atoms, 8 k-points, bands at 17 k-points, spin-polarised, cell with vacuum): 3.5 min on 16 vCPUs (AMD EPYC).", "r²SCAN single point with band energies (23 atoms, 16 k-points, bands at 1 k-point, spin-polarised): 27 s on 4 vCPUs (AMD EPYC).", "HSE06 single point with band energies (23 atoms, 16 k-points, bands at 2 k-points, spin-polarised): 2.6 min on 16 vCPUs (AMD EPYC).", "HSE06 single point, 2 runs (46 atoms, 4 k-points, spin-polarised, cell with vacuum): 2.3 to 4.9 min each on 16 vCPUs (AMD EPYC).", "r²SCAN relaxation in a fixed cell, unfinished (138 atoms, 12 k-points, spin-polarised, cell with vacuum): 12 h on 32 vCPUs (AMD EPYC).", "Together these used 462 vCPU-hours.", "These runs were for 7 cuts of its faces together."]}}